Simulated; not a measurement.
{"material": "amorphous SiO₂/largely crystalline HfO₂ with an oxide layer of 50% La and 50% Nb, at 10.9×10¹⁴ cations/cm²", "family": "thinner and thicker dipole layers between amorphous silica and largely crystalline hafnia", "design": {"dopant": "La", "codopant": "Nb", "share": 50, "cations": 12}, "added_cations_1e14_per_cm2": {"La": 5.44, "Nb": 5.44}, "method": "Learned potentials made this structure. NEP89 quenched the two films, and PET-MAD relaxed them, and then, with every mass set to 25 u, melted the middle of the stack at 5000 K, held it at 3200 K for 4.5 ps, cooled it to 1400 K in 9 ps and then to 100 K, and relaxed it. r²SCAN at 500 eV (PAW, Γ point, dipole correction) then relaxed it for up to 12 steps, towards 0.12 eV/Å. Atoms tagged 0 stayed where the potentials put them, and those tagged 2 moved as one body. The undoped stacks' and crystalline oxides' values were calculated beforehand in the DFT code, with the same PAW files. A threshold shift is the vacuum step of a blank, which is the same stack with a layer of HfO₂, less this stack's. The blank's layer has as many cations as this one. What HSE06 adds to the blank is taken from a blank with eight. No cell was tested for whether bonds still join the silica to the hafnia.", "check_against_measurements": "At this dose the method failed its check. With La, Al and Y, mean shifts from the blank were 0.37 V off, where predicting no shift gives 0.29, though the three came out in the measured order. From the stack with no layer, which wasn't the check's zero, they were 0.20 V off. The measured values were interpolated or scaled from other doses, and the other elements and quantities are unchecked at this one. Measured with La alone, in other stacks: −55 mV for each 10¹⁴/cm² (Suarez-Segovia et al., IEEE Electron Device Letters), and −0.35 V from a cap of unknown dose (Sato et al., VLSI Symposium 2008). No measured shift was compared for Nb.", "limits": "There is no silicon channel, gate metal or fixed charge, and the layer was put at the interface by hand. The potentials have no explicit long-range electrostatics. PET-MAD's energies favour large dipoles more than r²SCAN's do, so it probably exaggerates differences between layers. The slab's free faces can set its gap. The melt's height is fixed by an assumed volume for each oxide, which the added thickness mostly repeats.", "note": "This is one small glass. Its step scatters from glass to glass by 0.6 to 1.2 V, depending on the layer, so only the mean of many is a prediction. A state's shares are as the DFT code divides it among the atoms, and another division would give other shares.", "zero_of_the_shifts": "The blank only adds HfO₂ to HfO₂, which should shift nothing, yet its vacuum step lies 0.41 ± 0.05 V from that of the stack with no layer, for an unknown cause. So the zero of these shifts is unsure by about that much, and those from the blank were mostly more negative than the measured ones.", "threshold_shift_of_all_cells_V": {"mean": -0.447, "standard_error": 0.075, "cells": 128, "mean_from_the_stack_with_no_layer": -0.037}, "r2SCAN": {"vacuum_step_hafnia_less_silica_eV": -0.396, "slab_gap_eV": 2.92, "highest_filled_state_shares": {"O": 0.96, "Si": 0.0, "Hf": 0.04, "La": 0.0, "Nb": 0.0}, "lowest_empty_state_shares": {"O": 0.33, "Si": 0.0, "Hf": 0.07, "La": 0.01, "Nb": 0.58}, "threshold_shift_V": -1.459, "largest_force_left_eV_per_angstrom": 0.114, "dopants": {"La": {"effective_coordination_number": 5.03, "oxygen_bond_angstrom": 2.376, "share_of_its_oxygens_on_Si": 0.36, "share_of_its_oxygens_on_Hf": 0.28}, "Nb": {"effective_coordination_number": 4.86, "oxygen_bond_angstrom": 1.936, "share_of_its_oxygens_on_Si": 0.07, "share_of_its_oxygens_on_Hf": 0.56}}, "Si_O_Si_bridges": 44, "oxygens_on_one_Si": 8, "O_O_bonds": 0}, "structure_from_the_learned_potentials": {"cell_angstrom": [10.5, 10.5, 32.0], "elements": "O O Si O O Si O Si Si O O O Si O O O O O O O O O O Si O O O O O Si Si O Si Si O O O O Si O O O O Si Si O Si Si Si O O Si Si O Si O O O Si O O O Si O Si O O Si O O O Si O O Hf O O O Hf O Hf O O O O O O Hf O O Hf O O O O O Hf O Hf O Hf O Hf O Hf Hf O Hf Hf Hf O Hf O O Hf O O Hf O Hf O Hf O O O O O O O O Hf Hf O Hf O O O O Hf O Hf O O O O La O O O La O O Nb La O O O O O O O La Nb O O Nb Nb O Nb O La Nb O O O La O O O O", "tags": "101110010000011110111100011001100101111000100010100000101101001000011010121221211211122112111121122211222212222121212122112212211112111222211212111111111111111111111111111111111111", "positions_angstrom": [[6.795, 6.673, 11.285], [4.267, 9.809, 9.106], [3.833, 0.797, 12.043], [8.947, 3.513, 11.749], [9.961, 4.33, 14.191], [1.011, 0.326, 7.059], [6.202, 9.382, 7.186], [7.002, 1.711, 13.47], [4.406, 6.244, 7.528], [1.91, 1.123, 5.958], [3.037, 5.492, 7.918], [6.726, 3.792, 5.498], [10.164, 8.204, 6.946], [1.235, 6.452, 10.174], [8.3, 0.958, 16.79], [2.775, 10.335, 12.846], [8.06, 2.735, 14.134], [7.624, 4.59, 7.916], [1.965, 9.237, 10.612], [7.542, 0.185, 13.55], [3.661, 2.276, 12.677], [3.227, 0.988, 10.55], [8.337, 10.475, 8.177], [10.288, 6.881, 9.488], [7.386, 8.302, 9.225], [1.805, 3.971, 9.655], [7.703, 9.17, 11.551], [5.408, 3.419, 7.78], [9.9, 5.67, 8.482], [2.051, 8.934, 12.215], [6.625, 9.683, 12.655], [10.489, 1.35, 7.764], [3.357, 1.663, 6.484], [1.742, 5.058, 10.854], [8.288, 2.269, 6.845], [10.469, 1.901, 13.31], [3.19, 4.783, 11.67], [2.185, 4.063, 14.061], [7.736, 7.778, 10.686], [9.252, 4.658, 5.994], [2.946, 2.609, 7.765], [0.332, 9.541, 6.333], [2.97, 7.676, 12.437], [2.288, 4.052, 8.094], [7.985, 3.82, 6.526], [8.599, 2.178, 9.48], [7.829, 2.849, 10.776], [4.647, 9.438, 7.565], [2.786, 10.213, 9.628], [0.233, 6.815, 6.311], [1.908, 10.267, 8.283], [6.268, 4.406, 8.769], [8.918, 1.454, 8.083], [4.84, 5.424, 6.162], [0.878, 5.004, 13.718], [10.433, 8.205, 8.56], [0.644, 9.047, 13.012], [6.658, 3.85, 10.216], [7.622, 9.087, 7.84], [9.279, 7.197, 10.714], [4.16, 0.255, 6.712], [5.475, 5.844, 8.736], [9.419, 3.09, 13.268], [4.175, 7.852, 7.318], [10.364, 5.351, 6.95], [8.543, 8.26, 6.787], [1.026, 4.237, 7.093], [3.478, 3.833, 13.05], [4.724, 4.5, 13.769], [4.233, 2.712, 5.568], [6.947, 1.979, 11.845], [5.255, 3.833, 6.183], [3.179, 0.457, 15.567], [6.627, 0.875, 26.441], [9.6, 4.586, 20.868], [6.63, 4.374, 26.451], [1.376, 0.873, 26.442], [7.215, 0.815, 20.88], [2.672, 9.615, 26.073], [3.496, 4.246, 18.418], [8.738, 7.534, 22.078], [9.397, 2.623, 24.682], [9.595, 2.625, 21.246], [9.096, 0.466, 19.174], [2.835, 7.933, 23.292], [9.069, 7.875, 26.494], [6.675, 6.121, 24.49], [5.907, 5.948, 21.873], [7.953, 5.578, 21.7], [6.672, 9.625, 24.484], [1.882, 6.45, 22.497], [7.958, 9.066, 17.894], [6.611, 4.897, 17.128], [5.338, 0.966, 22.833], [6.676, 2.631, 24.488], [5.65, 1.764, 14.324], [4.666, 2.494, 18.602], [1.424, 6.119, 24.49], [2.674, 2.619, 26.076], [6.628, 7.876, 26.443], [6.992, 0.231, 18.904], [8.79, 4.556, 19.094], [7.924, 9.621, 26.068], [4.144, 9.617, 24.682], [0.01, 0.873, 24.968], [7.924, 2.621, 26.072], [6.412, 7.784, 22.48], [7.924, 6.122, 26.075], [2.673, 6.117, 26.077], [0.009, 7.872, 24.969], [3.817, 7.869, 26.5], [2.269, 9.63, 22.381], [3.822, 4.367, 26.502], [1.916, 8.183, 20.956], [5.258, 7.869, 24.972], [3.073, 9.279, 18.747], [4.146, 6.119, 24.689], [4.033, 7.996, 20.003], [1.376, 7.869, 26.445], [0.013, 4.372, 24.972], [0.055, 7.618, 22.835], [6.207, 9.854, 21.93], [9.069, 0.869, 26.493], [9.396, 9.623, 24.676], [4.136, 9.366, 21.572], [3.817, 0.864, 26.495], [1.426, 2.629, 24.488], [5.959, 9.273, 19.926], [0.112, 0.822, 22.833], [4.676, 2.782, 16.588], [9.326, 0.626, 21.148], [5.263, 4.371, 24.976], [2.707, 1.309, 22.338], [4.259, 2.64, 22.388], [5.351, 4.303, 22.866], [4.149, 2.622, 24.688], [1.422, 9.62, 24.486], [9.072, 4.37, 26.496], [5.258, 0.869, 24.97], [8.384, 9.456, 21.955], [1.063, 2.629, 22.282], [1.38, 4.372, 26.45], [5.492, 7.482, 17.341], [9.397, 6.122, 24.686], [0.118, 4.429, 22.81], [1.041, 0.421, 14.587], [6.282, 8.379, 13.512], [5.718, 6.558, 19.988], [1.401, 3.376, 20.264], [9.49, 7.708, 14.012], [6.688, 2.328, 18.741], [2.947, 1.488, 18.898], [4.858, 0.945, 15.917], [4.497, 5.173, 16.362], [9.397, 7.288, 20.248], [7.774, 7.286, 15.664], [0.946, 0.206, 20.527], [0.372, 8.973, 18.446], [0.836, 6.464, 14.318], [0.704, 0.673, 17.244], [5.197, 0.562, 17.817], [4.923, 6.571, 12.547], [1.751, 0.096, 18.816], [0.718, 4.876, 12.089], [4.39, 3.317, 20.502], [6.074, 8.036, 15.661], [9.452, 10.087, 17.254], [3.688, 6.183, 21.334], [2.759, 4.652, 20.126], [5.252, 10.461, 12.123], [7.561, 6.701, 18.421], [0.721, 7.224, 19.157], [2.667, 4.089, 22.3], [4.761, 6.928, 14.901], [10.373, 6.39, 17.862], [8.164, 3.319, 17.282], [5.954, 9.911, 15.655], [2.597, 6.558, 19.001], [0.911, 5.74, 20.657], [9.943, 9.381, 15.555]]}, "structure_after_r2SCAN": {"cell_angstrom": [10.5, 10.5, 32.0], "elements": "O O Si O O Si O Si Si O O O Si O O O O O O O O O O Si O O O O O Si Si O Si Si O O O O Si O O O O Si Si O Si Si Si O O Si Si O Si O O O Si O O O Si O Si O O Si O O O Si O O Hf O O O Hf O Hf O O O O O O Hf O O Hf O O O O O Hf O Hf O Hf O Hf O Hf Hf O Hf Hf Hf O Hf O O Hf O O Hf O Hf O Hf O O O O O O O O Hf Hf O Hf O O O O Hf O Hf O O O O La O O O La O O Nb La O O O O O O O La Nb O O Nb Nb O Nb O La Nb O O O La O O O O", "tags": "101110010000011110111100011001100101111000100010100000101101001000011010121221211211122112111121122211222212222121212122112212211112111222211212111111111111111111111111111111111111", "positions_angstrom": [[6.803, 6.675, 11.29], [4.267, 9.809, 9.106], [3.777, 0.804, 12.047], [8.911, 3.551, 11.737], [9.945, 4.31, 14.168], [1.011, 0.326, 7.059], [6.202, 9.382, 7.186], [6.967, 1.722, 13.469], [4.406, 6.244, 7.528], [1.91, 1.123, 5.958], [3.037, 5.492, 7.918], [6.726, 3.792, 5.498], [10.164, 8.204, 6.946], [1.24, 6.457, 10.15], [8.034, 1.031, 16.774], [2.748, 10.312, 12.846], [8.053, 2.725, 14.114], [7.624, 4.59, 7.916], [1.953, 9.226, 10.603], [7.473, 0.182, 13.555], [3.578, 2.279, 12.684], [3.185, 0.992, 10.545], [8.337, 10.475, 8.177], [10.288, 6.881, 9.488], [7.386, 8.302, 9.225], [1.782, 3.967, 9.642], [7.678, 9.184, 11.548], [5.408, 3.419, 7.78], [9.9, 5.67, 8.482], [2.009, 8.924, 12.212], [6.57, 9.697, 12.631], [10.489, 1.35, 7.764], [3.357, 1.663, 6.484], [1.721, 5.058, 10.84], [8.288, 2.269, 6.845], [10.443, 1.896, 13.23], [3.165, 4.778, 11.64], [2.152, 4.137, 14.04], [7.733, 7.786, 10.69], [9.252, 4.658, 5.994], [2.946, 2.609, 7.765], [0.332, 9.541, 6.333], [2.902, 7.644, 12.421], [2.288, 4.052, 8.094], [7.985, 3.82, 6.526], [8.599, 2.178, 9.48], [7.819, 2.845, 10.773], [4.647, 9.438, 7.565], [2.778, 10.205, 9.633], [0.233, 6.815, 6.311], [1.908, 10.267, 8.283], [6.268, 4.406, 8.769], [8.918, 1.454, 8.083], [4.84, 5.424, 6.162], [0.822, 5.046, 13.686], [10.433, 8.205, 8.56], [0.594, 9.056, 12.988], [6.643, 3.836, 10.208], [7.622, 9.087, 7.84], [9.279, 7.213, 10.709], [4.16, 0.255, 6.712], [5.475, 5.844, 8.736], [9.398, 3.087, 13.24], [4.175, 7.852, 7.318], [10.364, 5.351, 6.95], [8.543, 8.26, 6.787], [1.026, 4.237, 7.093], [3.438, 3.85, 13.035], [4.7, 4.501, 13.733], [4.233, 2.712, 5.568], [6.95, 1.962, 11.834], [5.255, 3.833, 6.183], [3.036, 0.68, 15.552], [6.417, 1.117, 26.43], [9.353, 4.862, 20.908], [6.42, 4.617, 26.44], [1.166, 1.115, 26.43], [7.014, 0.996, 20.87], [2.462, 9.858, 26.061], [3.347, 4.365, 18.397], [8.546, 7.733, 22.114], [9.187, 2.865, 24.67], [9.446, 2.859, 21.157], [8.898, 0.663, 19.136], [2.622, 8.159, 23.282], [8.859, 8.117, 26.482], [6.465, 6.364, 24.478], [5.685, 6.17, 21.912], [7.716, 5.795, 21.771], [6.462, 9.867, 24.472], [1.7, 6.652, 22.484], [7.774, 9.169, 17.927], [6.499, 5.0, 17.082], [5.126, 1.18, 22.817], [6.466, 2.874, 24.476], [5.617, 1.828, 14.313], [4.444, 2.603, 18.605], [1.214, 6.361, 24.478], [2.464, 2.861, 26.064], [6.418, 8.118, 26.431], [6.796, 0.355, 18.899], [8.54, 4.733, 19.139], [7.713, 9.864, 26.056], [3.934, 9.86, 24.67], [-0.2, 1.115, 24.956], [7.714, 2.863, 26.06], [6.098, 8.024, 22.521], [7.714, 6.364, 26.063], [2.463, 6.359, 26.065], [-0.201, 8.114, 24.957], [3.607, 8.111, 26.488], [2.046, 9.837, 22.364], [3.612, 4.61, 26.49], [1.719, 8.322, 20.951], [5.048, 8.111, 24.96], [2.797, 9.342, 18.702], [3.936, 6.362, 24.677], [3.824, 8.161, 20.028], [1.166, 8.111, 26.433], [-0.197, 4.614, 24.96], [-0.14, 7.86, 22.821], [5.975, 10.059, 21.923], [8.858, 1.112, 26.481], [9.185, 9.865, 24.665], [3.893, 9.613, 21.53], [3.606, 1.106, 26.483], [1.216, 2.871, 24.477], [5.735, 9.441, 19.928], [-0.147, 1.074, 22.815], [4.56, 2.893, 16.577], [9.109, 0.854, 21.117], [5.053, 4.614, 24.964], [2.474, 1.522, 22.349], [4.048, 2.84, 22.397], [5.117, 4.518, 22.863], [3.939, 2.864, 24.677], [1.212, 9.862, 24.474], [8.862, 4.612, 26.484], [5.048, 1.112, 24.958], [8.175, 9.624, 21.886], [0.85, 2.846, 22.26], [1.169, 4.614, 26.438], [5.326, 7.536, 17.282], [9.186, 6.364, 24.674], [-0.092, 4.663, 22.791], [0.955, 0.431, 14.572], [6.23, 8.381, 13.464], [5.543, 6.738, 20.006], [1.323, 3.475, 20.216], [9.367, 7.772, 14.016], [6.46, 2.444, 18.765], [2.76, 1.55, 18.875], [4.743, 1.065, 15.899], [4.354, 5.258, 16.358], [9.246, 7.306, 20.324], [7.665, 7.392, 15.652], [0.729, 0.33, 20.535], [0.088, 9.095, 18.474], [0.717, 6.499, 14.29], [0.499, 0.762, 17.226], [5.032, 0.662, 17.782], [4.88, 6.56, 12.525], [1.519, 0.197, 18.81], [0.683, 4.892, 12.058], [4.221, 3.447, 20.497], [5.936, 8.089, 15.618], [9.239, 10.19, 17.236], [3.506, 6.382, 21.356], [2.595, 4.799, 20.124], [5.212, 10.489, 12.092], [7.368, 6.801, 18.436], [0.578, 7.359, 19.174], [2.46, 4.295, 22.279], [4.648, 6.968, 14.836], [10.279, 6.465, 17.898], [7.996, 3.388, 17.362], [5.694, 9.94, 15.572], [2.45, 6.678, 19.011], [0.763, 5.86, 20.644], [9.769, 9.491, 15.538]]}, "run_times": ["melt and quench of 2 cells with the learned potential PET-MAD, 64 runs (180 atoms): 2,250 to 5,180 s each on 4 vCPUs (AMD EPYC, Intel Xeon).", "r²SCAN relaxation, 128 runs (180 atoms): 137 to 967 s each on 16 vCPUs (AMD EPYC, Intel Xeon).", "HSE06 single point, 4 runs (180 atoms): 591 to 1,078 s each on 16 vCPUs (AMD EPYC, Intel Xeon)."]}